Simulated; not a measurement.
{"formula": "CsNaPaBr6", "space_group": "P-31c", "property": "magnetic ground state among collinear orders", "method": {"name": "r²SCAN+rVV10", "program": "dft", "known_error": "On compounds of Ce, Yb and the actinides in our tests, it told rightly whether a magnet has a net moment or is an antiferromagnet in 29 of 41, and gave moments to 30 of 43 that have no magnetic order. Its competing phases and elements may have used any of our builds. Put on one zero, their energies agreed within 0.13 meV per atom in nine of ten, but about one magnetic run in fifty ended in another state."}, "notes": ["The moments are spins alone, and a site's is that within a sphere whose radius is about 0.4 of its atom's shortest bond.", "The values with spin–orbit coupling rest on a further run, with no atom moved and the spins started along c. All the others leave it out.", "Few compounds of Pa have been made, so a missing competing phase is likelier than usual.", "A partly filled 5f shell has several states in r²SCAN, and a calculation can end in one that is up to 0.1 eV per atom above the lowest, with another gap and another ranking of the magnetic orders.", "The moments on protactinium are the spins alone, without the orbital moment, which opposes the spin and is usually as large or larger. The real moments on protactinium, and their order, may be quite different, or they may vanish.", "r²SCAN puts the filled 5f levels of protactinium too high and the empty ones too low, so the real gap may be much wider than r²SCAN's, as it was by 1.5 to 2 eV in our tests of three dioxides.", "With spin–orbit coupling a gap in r²SCAN+rVV10 is usually too narrow, so it needn't be nearer the real one than the gap without."], "caution": "Some of these results are doubtful; see the notes after them.", "values": {"magnetic_order": "ferromagnetic", "kind_of_order_is_decided_in_this_method": false, "net_moment_μB_per_formula_unit": 1.0, "magnetisation_T": 0.031, "site_moments_μB": {"Pa": 0.97}, "with_spin_orbit": {"sizes_of_spin_moments_μB": {"Pa": 0.9}, "net_spin_moment_μB_per_formula_unit": 0.94}, "without_it_on_the_same_k_points": {"sizes_of_spin_moments_μB": {"Pa": 0.97}, "net_spin_moment_μB_per_formula_unit": 1.0}}, "structure": {"cell": {"a": 7.423, "c": 15.668}, "sites": [["Cs", "2b", 0, 0, 0], ["Na", "2c", "1/3", "2/3", 0.25], ["Pa", "2d", "2/3", "1/3", 0.25], ["Br", "12i", 0.0125, 0.3745, 0.6456]], "relaxed_in": "r²SCAN+rVV10", "starting_structure": "a calculated one from the Alexandria database"}, "ground_state": {"method": "r²SCAN+rVV10", "program": "dft", "energy_above_hull_meV_per_atom": 48}, "notes_on_the_results": {"notes": ["The magnetic order is undecided, since the lowest states are too close to rank with confidence. One of them has opposed spins and no net moment, and the values are for another. The spins lie 7.4 Å or more apart and hardly couple, so they would be paramagnetic at all but the lowest temperatures.", "This is the lowest state found from seven collinear starts. With the full k-points, and relaxed only where that promised a gain, the best other state, in which the share of Pa–Pa pairs that are opposed is none at 7.42 Å and all at 8.93 Å, lies within 0.1 meV per Pa of it."]}}